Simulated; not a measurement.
{"formula": "Sc2AsSe", "space_group": "P4/mmm", "property": "Bader charges", "method": {"name": "r²SCAN, with Bader's analysis of the density", "program": "our DFT code", "known_error": "In our tests on over 100 crystals, our DFT code's and VASP's mean charges of an element differed by 0.01 e in the median, and by about 0.3 e at most, in perchlorates, where our DFT code's match a calculation with all the electrons."}, "notes": ["A Bader charge is not an oxidation state: in a salt it's usually smaller, and in an alloy it also counts how the atoms share the space.", "Our own script averages the atoms' charges, and gives any maximum of the density on a bond between two like atoms of a non-metal or metalloid to those atoms.", "Electrons between the atoms, as in an electride, count as an atom's unless the density has a maximum there."], "values": {"mean_charges_e": {"Sc": 1.64, "As": -1.79, "Se": -1.49}, "mean_basin_volumes_Å3": {"Sc": 11.2, "As": 30.4, "Se": 28.6}}, "structure": {"cell": {"a": 3.863, "c": 5.461}, "sites": [["Sc", "1a", 0, 0, 0], ["Sc", "1d", 0.5, 0.5, 0.5], ["As", "1b", 0, 0, 0.5], ["Se", "1c", 0.5, 0.5, 0]], "relaxed_in": "r²SCAN", "starting_structure": "a calculated one from the Alexandria database"}, "ground_state": {"method": "r²SCAN", "program": "our DFT code", "energy_above_hull_meV_per_atom": 18, "magnetic_order": "none"}, "notes_on_the_results": {"notes": ["The remaining notes are on the crystal's structure and ground state.", "The crystal lies 18 meV per atom above another structure of this formula, one from Alexandria in space group P6_3/mmc."]}, "run_times": {"this_property": ["Our DFT code, r²SCAN single point with Bader charges (4 atoms, 2,592 k-points): 15 s on 4 vCPUs (AMD EPYC)."]}}